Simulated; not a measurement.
{"reaction": "GeH2 → Ge + H2", "what": "Reductive elimination of H–H from germylene, in the gas", "about": "Each species is calculated as one uncharged molecule in vacuum, in its lowest form found, whatever its form in a real solid, liquid or vapour. Molecules are chosen to fill series, and some have never been made.", "series": ["Reductive elimination of H–H from MH2, in the gas"], "method": {"program": "The DFT code, in Gaussian basis sets, with all electrons and scalar relativity (X2C).", "structures": "Shapes, conformers and spins were searched with the learned potential OrbMol-v2. The lowest few of each spin were then relaxed in PBE0-D3(BJ), which also gave the harmonic vibrations. That used x2c-TZVPPall on C and H, and the energies' basis on other atoms.", "energies": "Single points on those structures, each with a search for lower electronic states, in x2c-TZVPPall (quadruple zeta from K on) with added diffuse functions, and with no counterpoise correction. Open shells are unrestricted, and so is a singlet where that lowers it. Each species has the spin that is lowest in ωB97M-V, which is the main method. ωB97M(2) is a double hybrid.", "CCSD(T)": "On restricted Hartree–Fock orbitals, in x2c-TZVPPall, plus MP2's change on going to x2c-QZVPPall with added diffuse functions. Hf to Hg instead have cc-pwCVTZ-PP and cc-pwCVQZ-PP, with core potentials. The valence is correlated, with any shells just under it, and the rest is frozen. It isn't extrapolated to a complete basis.", "thermal_terms": "An ideal gas at 1 bar, of rigid rotors with PBE0-D3(BJ)'s unscaled harmonic vibrations. The entropy of modes under about 100 cm⁻¹ is damped by Grimme's formula. Only one conformer counts, so entropies and free energies of floppy molecules are rough. All the methods share these terms, and the spin–orbit shift.", "charges_and_bond_orders": "Intrinsic charges and spin populations come from the DFT code's own form of intrinsic atomic orbitals, and bond orders are Wiberg–Mayer indices in similar orbitals.", "spin_orbit_coupling": "Only degenerate radicals' first-order lowering is counted, from their PBE0 orbitals, or for a free atom from the DFT code's built-in PBE atom."}, "check_against_measurements": "This reaction counts as unchecked, as the check had too few cases like it. On 16 measured enthalpies of reductive elimination (of H2, CH4, SiH4 or a halogen, mostly from groups 13 and 14), ωB97M-V is off by a mean of 11 kJ/mol (3.7%), and passes the marks that were set beforehand.", "check_of_the_search": "Of 139 random reactions that were searched again, with 2.5 times the effort and other random starts, 0 of 263 species and 2 of 32 saddles came out over 4 kJ/mol lower. The largest fall in a barrier was 41 kJ/mol (13%). The reaction enthalpies moved by a mean of 0.1 kJ/mol (0.04%). That leaves out 1 whose repeat hadn't ended.", "products_less_reactants": {"enthalpy_at_298_K_kJ_per_mol": {"ωB97M-V": 125.0, "PBE0-D3(BJ)": 126.4, "r²SCAN-D4": 124.2, "ωB97M(2)": 125.8, "CCSD(T)": 121.1}, "agreement": "The 5 values agree on its sign. They span 5 kJ/mol, or 4% of ωB97M-V's.", "its_parts_kJ_per_mol": {"ωB97M-V electronic energy": 133.2, "spin–orbit shift": -12.1, "PBE0-D3(BJ) zero-point energy": -2.1, "heating to 298 K": 6.0}, "PBE0-D3(BJ)_entropy_at_298_K_J_per_mol_K": 78, "ωB97M-V_Gibbs_energy_at_1_bar_kJ_per_mol": {"298 K": 102, "500 K": 85, "700 K": 66}, "D3(BJ)_dispersion's_part_of_PBE0's_value_kJ_per_mol": 1.8}, "barrier": {"path": "One step, in the reactant's spin, in which a hydrogen moves from the centre to the ligand, which leaves. No other mechanism was searched, and one may be faster. No saddle in the product's spin was searched, nor the crossing to it, so the real rate may be higher or lower by powers of ten.", "no_result": "The learned potential OrbMol-v2 found a saddle point, but neither PBE0-D3(BJ) nor ωB97M-V gave one from it that joins these reactants and products. That doesn't show that there is none."}, "species": [{"species": "GeH2", "name": "germylene", "formula": "H2Ge", "spin": "singlet", "spins_tried": ["singlet", "triplet"], "starts_relaxed": {"by the learned potential": 18, "by DFT, until clearly higher": 6}, "in_PBE0-D3(BJ)": {"bonds_to_the_centre": [{"ligand": "H", "count": 2, "distances_Å": {"Ge–H": 1.589}, "bond_order": 0.99, "relaxed_force_constant_N_per_m": 214, "ligand's_intrinsic_charge_e": -0.1}], "angles_degrees": {"H–Ge–H": [91]}, "centre's_charge_e": {"intrinsic": 0.2, "Bader": 0.81}, "dipole_moment_D": 0.24, "highest_filled_level_eV": -6.96, "orbital_gap_eV": 3.93, "zero_point_energy_kJ_per_mol": 28.4, "entropy_at_298_K_J_per_mol_K": 220, "strongest_harmonic_infrared_bands_[cm⁻¹,km/mol]": [[932, 56], [1906, 318], [1917, 357]], "atoms_Å": "Ge 0.000 0.000 0.000; H 1.074 0.072 -1.170; H 0.936 -0.985 0.825"}}, {"species": "Ge", "name": "germanium atom", "formula": "Ge", "spin": "triplet", "⟨S²⟩_in_ωB97M-V": 2.003, "spins_tried": ["singlet", "triplet"], "electronic_energies_of_other_low_spins_over_this_one_kJ_per_mol": {"broken-symmetry singlet (a mixture of spins, with ⟨S²⟩ = 1.01 in ωB97M-V)": {"ωB97M-V": 26.8, "PBE0-D3(BJ)": 28.4, "r²SCAN-D4": 23.5, "ωB97M(2)": 31.8}}, "in_PBE0-D3(BJ)": {"centre's_intrinsic_spin_population": 2.0, "dipole_moment_D": 0.0, "highest_filled_level_eV": -5.38, "orbital_gap_eV": 2.08, "zero_point_energy_kJ_per_mol": 0.0, "entropy_at_298_K_J_per_mol_K": 168, "atoms_Å": "Ge 0.000 0.000 0.000"}}, {"species": "H2", "name": "hydrogen", "formula": "H2", "smiles": "[H][H]", "spin": "singlet"}], "run_times": ["search over shapes, conformers and spins, with the learned potential OrbMol-v2, 2 runs (2 to 3 atoms): 10 to 16 s each on 4 vCPUs (AMD EPYC).", "PBE0-D3(BJ) relaxations and vibrations, in the DFT code, 3 runs (1 to 3 atoms): 3 to 26 s each on 4 vCPUs (AMD EPYC).", "single points in four functionals, with PBE0's charges and bond orders, in the DFT code, 4 runs (1 to 3 atoms): 8 to 24 s each on 4 vCPUs (AMD EPYC).", "CCSD(T) in a triple-zeta basis, and MP2 in a quadruple-zeta one, in the DFT code, 3 runs (1 to 3 atoms): 3 to 9 s each on 4 vCPUs (AMD EPYC).", "search for the saddle point, with the learned potential OrbMol-v2 (3 atoms): 28 s on 4 vCPUs (AMD EPYC).", "PBE0-D3(BJ) saddle search and vibrations, in the DFT code (3 atoms): 76 s on 4 vCPUs (AMD EPYC).", "ωB97M-V saddle search, relaxations and vibrations, in the DFT code (3 atoms): 315 s on 4 vCPUs (AMD EPYC)."]}